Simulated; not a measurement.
{"formula": "CsNa2Pb2Br7", "space_group": "I4/mmm", "property": "Bader charges", "method": {"name": "r²SCAN+rVV10, with Bader's analysis of the density", "program": "our DFT code", "known_error": "In our tests on over 100 crystals, our DFT code's and VASP's mean charges of an element differed by 0.01 e in the median, and by about 0.3 e at most, in perchlorates, where our DFT code's match a calculation with all the electrons."}, "notes": ["Sites are numbered by element in the order of the structure's list, and are given only where an element's atoms differ by 0.05 e or more.", "A Bader charge is not an oxidation state: in a salt it's usually smaller, and in an alloy it also counts how the atoms share the space.", "Our own script averages the atoms' charges, and gives any maximum of the density on a bond between two like atoms of a non-metal or metalloid to those atoms.", "The values leave out spin–orbit coupling.", "The remaining notes are on the crystal's structure and ground state.", "Without spin–orbit coupling, the gap in r²SCAN+rVV10 of a halide of Tl or Pb is typically about 10% too narrow.", "With spin–orbit coupling a gap in r²SCAN+rVV10 is usually too narrow, so it needn't be nearer the real one than the gap without."], "values": {"mean_charges_e": {"Cs": 0.89, "Na": 0.88, "Pb": 1.18, "Br": -0.72}, "charges_of_unlike_sites_e": {"Br1": -0.68, "Br2": -0.78, "Br3": -0.69}, "mean_basin_volumes_Å3": {"Cs": 44.7, "Na": 9.7, "Pb": 24.2, "Br": 42.2}}, "structure": {"cell": {"a": 5.938, "c": 23.34}, "sites": [["Cs", "2a", 0, 0, 0], ["Na", "4d", 0, 0.5, 0.25], ["Pb", "4e", 0, 0, 0.3749], ["Br", "2b", 0, 0, 0.5], ["Br", "4e", 0, 0, 0.2455], ["Br", "8g", 0, 0.5, 0.1207]], "relaxed_in": "r²SCAN+rVV10", "starting_structure": "a calculated one from the Alexandria database"}, "ground_state": {"method": "r²SCAN+rVV10", "program": "our DFT code", "energy_above_hull_meV_per_atom": 42, "magnetic_order": "none"}, "notes_on_the_results": {"notes": ["The remaining notes are on the crystal's structure and ground state.", "The crystal's relaxation began in space group Imm2 with 12 atoms in the primitive cell, and ended within 0.03 Å of the higher symmetry of space group I4/mmm."]}, "run_times": {"this_property": ["Our DFT code, r²SCAN+rVV10 single point with Bader charges (12 atoms, 100 k-points): 64 s on 4 vCPUs (Intel Xeon)."]}}